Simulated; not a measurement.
{"formula": "Li2TlInTe4", "space_group": "I-4", "property": "electric field gradients and quadrupole couplings", "method": {"name": "r²SCAN+rVV10", "program": "dft", "known_error": "In our tests on 74 crystals, 83 quadrupole couplings of various elements lay typically 10% from the measured ones, and within 25% four times in five, though small ones can be far off."}, "notes": ["The gradients are for atoms at rest. Vzz is the tensor's principal value of largest size. A coupling is the size of eQVzz/h, for the isotope's tabulated quadrupole moment Q (Stone, IAEA, INDC(NDS)-0833, 2021). A site's number counts its element's sites in the structure's order.", "Spin–orbit coupling is left out, which can move the gradients at and beside Tl, In and Te. In our tests it moved some heavy elements' by next to nothing, and Bi's in Bi₂Se₃ by over half.", "We haven't compared a gradient at Tl with measurement, so the known error doesn't cover it.", "The remaining notes are on the crystal's structure and ground state.", "The gap in r²SCAN+rVV10 is typically 20 to 30% too narrow, by our tests.", "With spin–orbit coupling a gap in r²SCAN+rVV10 is usually too narrow, so it needn't be nearer the real one than the gap without."], "structure": {"cell": {"a": 6.456, "c": 12.732}, "sites": [["Li", "2a", 0, 0, 0], ["Li", "2c", 0, 0.5, 0.25], ["Tl", "2b", 0, 0, 0.5], ["In", "2d", 0, 0.5, 0.75], ["Te", "8g", 0.2376, 0.2451, 0.1272]], "relaxed_in": "r²SCAN+rVV10", "starting_structure": "a calculated one from the Open Quantum Materials Database"}, "values": {"sites": {"Li1": {"Vzz_1e21_V_per_m2": 0.009, "asymmetry": 0.0, "isotope": "7Li", "quadrupole_coupling_size_MHz": 0.0084, "highest_NQR_line_MHz": 0.0042}, "Li2": {"Vzz_1e21_V_per_m2": 0.027, "asymmetry": 0.0, "isotope": "7Li", "quadrupole_coupling_size_MHz": 0.026, "highest_NQR_line_MHz": 0.013}, "Tl": {"Vzz_1e21_V_per_m2": 0.26, "asymmetry": 0.0}, "In": {"Vzz_1e21_V_per_m2": 0.77, "asymmetry": 0.0, "Vzz_axis": "along c", "isotope": "115In", "quadrupole_coupling_size_MHz": 14.5, "highest_NQR_line_MHz": 2.41}, "Te": {"Vzz_1e21_V_per_m2": -40.3, "asymmetry": 0.66}}}, "ground_state": {"method": "r²SCAN+rVV10", "program": "dft", "energy_above_hull_meV_per_atom": 49, "magnetic_order": "none"}, "notes_on_the_results": {"notes": ["By Löwdin's projections, In's p orbital along the axis of Vzz holds 0.57 electrons, and the two across it 0.58 each on average. These counts move charge from anions to cations, so they compare only between sites with like neighbours, and to about 0.03 electron. In our tests an imbalance of under 0.2 electron followed the gradient poorly."]}, "run_times": {"this_property": ["r²SCAN+rVV10 single point with electric field gradients (8 atoms, 128 k-points): 42 s on 4 vCPUs (Intel Xeon).", "r²SCAN+rVV10 single point (8 atoms, 128 k-points): 35 s on 4 vCPUs (Intel Xeon).", "Together these used 5.1 vCPU-minutes."]}}